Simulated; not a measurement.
{"formula": "SrCaMnGaO5", "space_group": "C2", "property": "effective masses", "method": {"name": "r²SCAN+U without spin–orbit coupling or phonons, as the bare bands' conductivity masses, averaged over each edge's carriers at 300 K", "program": "The DFT code and BoltzTraP2 26.3.1"}, "notes": ["A carrier's mass is the harmonic mean over directions.", "The distance to the next band is the least at one k-point, among the states within 0.1 eV of the edge.", "A density-of-states mass is that of one band with both spins which would hold as many carriers.", "The moments are held in their order, which a real crystal may have lost at 300 K. Another order, even of nearly the same energy, can halve or double a heavy mass.", "Values are capped at 50 mₑ. A heavier mass is only rough, and the interpolation's noise can make it far too light.", "These masses can depend strongly on the U, and with the same U two codes differed by a quarter in one of our tests. Real carriers in such a crystal may hop as small polarons, which are left out.", "Coordinates of k are in the reciprocal axes of the conventional cell.", "The remaining notes are on the crystal's structure and ground state.", "In our tests on oxides, the gap in r²SCAN with a U missed measured ones by 0.5 eV on average, and was about as often too wide as too narrow.", "r²SCAN+U can choose the wrong magnetic order, or give one to a crystal that really has none."], "caution": "Some of these results are doubtful; see the notes after them.", "structure": {"cell": {"a": 16.668, "b": 5.318, "c": 5.486, "beta": 108.98}, "sites": [["Sr", "4c", 0.1153, 0, 0.0989], ["Ca", "4c", 0.1075, 0.5091, 0.6303], ["Mn", "2a", 0, 0.497, 0], ["Mn", "2b", 0, 0.9973, 0.5], ["Ga", "4c", 0.2498, 0.0369, 0.6825], ["O", "4c", 0.0076, 0.2517, 0.2631], ["O", "4c", 0.0076, 0.7443, 0.258], ["O", "4c", 0.1441, 0.9514, 0.6841], ["O", "4c", 0.1464, 0.4844, 0.076], ["O", "4c", 0.2398, 0.3871, 0.6173]], "relaxed_in": "r²SCAN+U (U = 1.7 eV on Mn)", "starting_structure": "a calculated one from the Materials Project"}, "values": {"electron_mass_mₑ": 0.62, "electron_masses_by_direction_mₑ": {"along c": 0.38, "along b": 0.45, "normal to the bc plane": "over 50"}, "electron_density_of_states_mass_mₑ": 1.6, "effective_density_of_conduction_states_at_300_K_per_cm3": 5.1e+19, "conduction_bottom_at": "Γ", "distance_to_the_next_conduction_band_of_its_spin_eV": 2.09, "distance_to_the_conduction_bottom_of_the_other_spin_eV": 0.0, "hole_mass_mₑ": 3.1, "hole_masses_by_direction_mₑ": {"at 2° from the normal to the bc plane": 2.2, "at 2° from c": 3.8, "along b": 3.9}, "hole_density_of_states_mass_mₑ": 2.4, "effective_density_of_valence_states_at_300_K_per_cm3": 9.5e+19, "valence_top_at": "zone-boundary point k = (1, 0, −0.5)", "distance_to_the_next_valence_band_of_its_spin_eV": 0.65, "distance_to_the_valence_top_of_the_other_spin_eV": 0.11}, "ground_state": {"method": "r²SCAN+U", "program": "dft", "energy_above_hull_meV_per_atom": 0, "magnetic_order": "ferrimagnetic"}, "notes_on_the_results": {"notes": ["Electrons, whose edge lies at Γ: 0.38 mₑ along c, 0.45 along b and 63000 normal to the bc plane, with a harmonic mean of 0.62. Their density-of-states mass, that of one band with both spins which would hold as many carriers as all their valleys do, is 1.61 mₑ. At the edge's own wavevector, the next band of its spin lies 2.13 eV higher. Among the states within 0.1 eV of the edge, that vertical distance falls to about 2.09 eV. The other spin's edge lies at about the same level.", "The gap of these bands, 1.33 eV, is well under HSE06's, 2.76, but HSE06 can overstate the gaps of such compounds, so either may be the nearer.", "The remaining notes are on the crystal's structure and ground state.", "Its opposed Mn moments are equal, as in an antiferromagnet, and it counts as ferrimagnetic only because no symmetry relates their sites.", "Against the structure on which the magnetic orders were first compared, the lowest one's relaxation strains the crystal by up to 2.4% and shifts atoms by up to 0.05 Å."], "on_the_method": {"known_error": "We have no test on magnets or on bands as narrow as its holes', whose masses depend strongly on the functional and the U, and whose real carriers often hop as small polarons."}}, "run_times": {"this_property": ["r²SCAN+U single point with band energies, 7 runs (18 atoms, 400 k-points, spin-polarised): from 51 s (bands at 1 k-point) to 2.4 min (bands at 300 k-points) on 16 vCPUs (AMD EPYC), summing to 11 min.", "BoltzTraP2, band interpolation and Boltzmann transport (18 atoms, 5 bands, 658 irreducible k-points): 33 s on 4 vCPUs (AMD EPYC).", "Together these used 2.8 vCPU-hours."]}}